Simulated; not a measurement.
{"formula": "Ca2SnO2Se2", "space_group": "C2/m", "property": "effective masses", "method": {"name": "r²SCAN without spin–orbit coupling or phonons, as the bare bands' conductivity masses, averaged over each edge's carriers at 300 K", "program": "The DFT code and BoltzTraP2 26.3.1", "known_error": "In our tests against HSE06 with spin–orbit coupling, r²SCAN's mean masses were 8% off for the electrons of 12 semiconductors and 13% off for the holes of nine, which were mostly too light."}, "notes": ["A carrier's mass is the harmonic mean over directions.", "The distance to the next band is the least at one k-point, among the states within 0.1 eV of the edge.", "Spin–orbit coupling on its heavy atoms can change the masses markedly.", "Coordinates of k are in the reciprocal axes of the conventional cell.", "The remaining notes are on the crystal's structure and ground state.", "The gap in r²SCAN is typically 20 to 30% too narrow, by our tests."], "values": {"electron_mass_mₑ": 1.2, "electron_masses_by_direction_mₑ": {"along b": 0.73, "at 2° from c": 1.5, "at 2° from the normal to the bc plane": 2.8}, "electron_density_of_states_mass_mₑ": 2.2, "effective_density_of_conduction_states_at_300_K_per_cm3": 8.4e+19, "conduction_bottom_at": "zone-boundary point k = (0.5, 0.5, 0)", "distance_to_the_next_conduction_band_eV": 2.49, "hole_mass_mₑ": 0.66, "hole_masses_by_direction_mₑ": {"along b": 0.32, "along c": 0.82, "normal to the bc plane": 5.8}, "hole_density_of_states_mass_mₑ": 1.5, "effective_density_of_valence_states_at_300_K_per_cm3": 4.5e+19, "valence_top_at": "zone-boundary point k = (1, 0, 0)", "distance_to_the_next_valence_band_eV": 0.28}, "structure": {"cell": {"a": 11.909, "b": 3.818, "c": 7.106, "beta": 121.85}, "sites": [["Ca", "4i", 0.1965, 0, 0.7574], ["Sn", "2a", 0, 0, 0], ["O", "4i", 0.1886, 0, 0.0773], ["Se", "4i", 0.4398, 0, 0.6857]], "relaxed_in": "r²SCAN", "starting_structure": "a calculated one from the Alexandria database"}, "ground_state": {"method": "r²SCAN", "program": "dft", "energy_above_hull_meV_per_atom": 58, "magnetic_order": "none"}, "run_times": {"this_property": ["r²SCAN single point with band energies (7 atoms, 72 k-points, bands at 112 k-points): 10 s on 4 vCPUs (AMD EPYC).", "r²SCAN single point with band energies, 4 runs (7 atoms, 72 k-points): from 6 s (bands at 258 k-points) to 8 s (bands at 289 k-points) on 16 vCPUs (AMD EPYC), summing to 27 s.", "BoltzTraP2, band interpolation and Boltzmann transport (7 atoms, 3 bands, 627 irreducible k-points): 8 s on 4 vCPUs (AMD EPYC).", "Together these used 8.4 vCPU-minutes."]}}